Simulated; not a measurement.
{"formula": "ZnMnS2", "space_group": "P3m1", "property": "effective masses", "method": {"name": "r²SCAN without spin–orbit coupling or phonons, as the bare bands' conductivity masses, averaged over each edge's carriers at 300 K", "program": "The DFT code and BoltzTraP2 26.3.1", "known_error": "We have no test on magnets or on bands as narrow as its electrons' and holes', whose masses depend strongly on the functional, and whose real carriers often hop as small polarons."}, "notes": ["A carrier's mass is the harmonic mean over directions.", "The distance to the next band is the least at one k-point, among the states within 0.1 eV of the edge.", "The masses are averaged over magnetic domains.", "The moments are held in their order, which a real crystal may have lost at 300 K. Another order, even of nearly the same energy, can halve or double a heavy mass.", "The magnetic cell is 4 times as large as the crystal's primitive cell. That folds the bands, so the next band can be the same one, brought from another wavevector.", "The remaining notes are on the crystal's structure and ground state.", "r²SCAN can choose the wrong magnetic order, or give one to a crystal that really has none."], "caution": "The crystal's structure or ground state is in some doubt; see the notes after the results.", "structure": {"cell": {"a": 3.851, "c": 6.393}, "sites": [["Zn", "1a", 0, 0, 0], ["Mn", "1b", "1/3", "2/3", 0.4988], ["S", "1a", 0, 0, 0.6338], ["S", "1b", "1/3", "2/3", 0.1204]], "relaxed_in": "r²SCAN", "starting_structure": "a calculated one from the Materials Project"}, "values": {"electron_mass_mₑ": 3.1, "electron_masses_by_direction_mₑ": {"in the ab plane": 4.7, "along c": 1.8}, "electron_density_of_states_mass_mₑ": 4.7, "effective_density_of_conduction_states_at_300_K_per_cm3": 2.5e+20, "distance_to_the_next_conduction_band_of_its_spin_eV": 0.02, "hole_mass_mₑ": 3.2, "hole_masses_by_direction_mₑ": {"in the ab plane": 4.2, "along c": 2.2}, "hole_density_of_states_mass_mₑ": 3.9, "effective_density_of_valence_states_at_300_K_per_cm3": 1.9e+20, "distance_to_the_next_valence_band_of_its_spin_eV": 0.11}, "ground_state": {"method": "r²SCAN", "program": "dft", "energy_above_hull_meV_per_atom": 17, "magnetic_order": "antiferromagnetic"}, "notes_on_the_results": {"notes": ["The remaining notes are on the crystal's structure and ground state.", "A non-collinear magnetic order, of which none was calculated, is likely to be lower.", "In its magnetic order, a distortion strains the crystal by up to 0.2% and shifts atoms by up to 0.02 Å, which is averaged out in the structure that is given.", "Without a U, the gap in r²SCAN of a compound with moments on an open d shell can be several times too narrow."]}, "run_times": {"this_property": ["r²SCAN single point with band energies, 7 runs (16 atoms, 144 k-points, spin-polarised): from 20 s (bands at 1 k-point) to 94 s (bands at 320 k-points) on 16 vCPUs (AMD EPYC), summing to 7.8 min.", "BoltzTraP2, band interpolation and Boltzmann transport (16 atoms, 14 bands, 759 irreducible k-points): 25 s on 4 vCPUs (AMD EPYC).", "Together these used 2.1 vCPU-hours."]}}